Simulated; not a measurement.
{"material": "amorphous Zr₅₀Al₂₈Hf₁₆Nb₆ oxide", "nominal_atomic_percent": {"Al": 9.69, "Hf": 5.54, "Nb": 2.08, "O": 65.4, "Zr": 17.3}, "how_its_cells_were_made": "The learned potential PET-MAD-S 1.6 cooled 6 melts of about 101 atoms (starting temperature 3400 to 3900 K) at 75 to 86 K/ps, with its pressure corrected to DFT's, to 45% of their starting temperature, and then to 300 K in a few ps. VASP, in r²SCAN+rVV10 without spin, then relaxed each glass's atoms and volume at 0 K. Springs kept the hot anions from pairing. So fast a quench leaves more disorder than a real glass has, and the composition may really crystallise or unmix.", "cell": "Number 6 of 6. One cell's values scatter about the glass's.", "atoms_in_the_cell": {"Al": 10, "Hf": 5, "Nb": 2, "O": 66, "Zr": 18}, "structure": {"method": "A learned potential's quench, last relaxed in r²SCAN+rVV10 by our DFT code.", "cubic_cell_side_angstrom": 10.783, "positions_angstrom": {"Al": [[7.76, 6.74, 3.69], [1.75, 7.01, 7.69], [3.75, 7.78, 10.47], [9.04, 2.85, 10.13], [10.33, 0.56, 0.78], [2.84, 9.94, 8.18], [4.88, 3.34, 1.39], [0.52, 10.45, 5.96], [2.93, 8.03, 2.21], [9.09, 9.58, 2.42]], "Hf": [[0.47, 8.42, 10.21], [0.88, 1.39, 8.82], [6.9, 3.23, 4.57], [5.6, 5.58, 9.71], [1.73, 7.03, 4.73]], "Nb": [[9.1, 2.92, 6.95], [7.81, 4.37, 1.53]], "O": [[9.23, 4.58, 0.18], [9.9, 9.59, 6.63], [7.66, 2.68, 0.54], [9.5, 8.21, 8.96], [3.57, 4.17, 2.26], [1.58, 0.1, 7.26], [0.68, 6.31, 9.14], [10.58, 2.06, 10.57], [1.65, 8.57, 8.55], [3.9, 2.83, 7.72], [8.39, 1.77, 5.34], [4.96, 3.78, 4.88], [0.06, 9.8, 1.84], [3.63, 7.54, 3.9], [5.53, 9.72, 4.44], [7.71, 7.68, 5.21], [5.18, 3.73, 10.45], [5.09, 6.22, 5.58], [3.92, 9.17, 9.43], [2.17, 8.24, 0.48], [4.31, 9.88, 7.08], [2.87, 7.72, 6.39], [0.59, 6.84, 6.41], [7.4, 5.91, 8.89], [2.73, 2.92, 10.78], [2.57, 5.43, 7.73], [3.12, 9.75, 2.6], [8.32, 1.26, 9.47], [6.15, 1.32, 4.03], [7.35, 3.64, 6.64], [6.02, 7.83, 7.27], [10.22, 3.63, 5.71], [8.67, 0.13, 1.29], [2.69, 0.63, 9.35], [2.74, 5.25, 4.85], [5.35, 5.09, 7.8], [4.35, 7.49, 1.37], [6.79, 5.77, 0.7], [8.76, 5.64, 2.58], [0.45, 0.99, 4.77], [10.7, 10.42, 9.97], [7.3, 10.33, 7.16], [5.68, 7.66, 10.08], [1.16, 4.83, 0.75], [10.34, 7.01, 4.07], [8.14, 8.12, 2.34], [0.42, 4.03, 3.07], [6.1, 6.8, 3.04], [7.4, 5.22, 4.71], [9.25, 3.82, 8.62], [5.97, 9.96, 1.53], [1.6, 6.94, 2.64], [8.82, 10.15, 4.03], [2.89, 1.46, 2.9], [8.98, 6.25, 7.1], [6.09, 4.0, 2.53], [0.33, 1.53, 2.21], [10.13, 7.08, 0.47], [3.58, 6.07, 9.98], [5.17, 1.59, 1.25], [8.41, 3.1, 3.08], [1.22, 9.32, 4.72], [1.22, 3.24, 8.51], [5.58, 0.65, 9.42], [7.42, 9.67, 9.85], [9.97, 1.26, 7.57]], "Zr": [[4.57, 5.5, 3.69], [4.76, 0.27, 2.85], [10.13, 2.54, 3.95], [9.65, 7.7, 5.86], [7.29, 10.66, 5.12], [6.94, 0.67, 0.2], [6.96, 5.98, 6.69], [5.77, 9.35, 8.6], [1.97, 4.72, 9.64], [4.66, 8.29, 5.72], [6.34, 7.89, 1.31], [8.9, 10.24, 8.48], [4.16, 2.03, 9.46], [10.74, 5.96, 2.05], [9.32, 6.13, 9.26], [1.42, 10.74, 3.19], [1.85, 3.15, 1.82], [3.87, 4.49, 6.55]]}}, "density": {"method": "The volume that VASP's r²SCAN+rVV10 gave after the learned potential's quench.", "known_error": "It was 4% from the measured density (root mean square) in 45 oxide glasses and dense films.", "g_per_cm3": 5.36}, "thermal_conductivity": {"method": "Calculated by the harmonic theory of Allen and Feldman, in r²SCAN+rVV10 without spin, by our plane-wave PAW DFT code. That relaxed the cell's atoms again at its volume, to 0.003 eV/Å, and found its force constants by perturbation theory, at 500 eV and Γ. They were interpolated to 4×4×4 wavevectors, with the long-ranged forces of the Born charges. A mode's diffusivity sums its couplings to the others by the heat flux, and we gave that sum's delta function a Gaussian's standard deviation of 1.2 meV, which is four spacings of the lower half of the modes. The modes have Bose–Einstein statistics, and the structure is frozen at every temperature. Anharmonicity, the long free paths of sound waves, any electrons' heat and a film's interfaces are left out.", "known_error": "It usually reads low, and it failed its check on films. For about 55 bulk oxide glasses at room temperature, it gave a median 0.8 of the measured value, and 0.65 to 1.1 for eight in ten. About a quarter of those were measured as diffusivities, which we multiplied by our own heat capacities. For 19 oxide and nitride films the median was 0.8 too, but that range was 0.5 to 1.6, and it predicted the changes between one laboratory's films no better than assuming none. In–Zn and In–Ga–Zn oxides read 0.45 to 0.75, and no oxide of Hf or Zr could be checked. Other temperatures are nearly unchecked, and the cold values can be much lower still, as Si₃N₄'s was at 100 K.", "at_300_k_w_per_m_k": 0.947, "along_x_y_and_z_at_300_k_w_per_m_k": [0.95, 0.901, 0.992], "by_temperature_w_per_m_k": {"100 K": 0.429, "150 K": 0.623, "200 K": 0.767, "250 K": 0.872, "300 K": 0.947, "400 K": 1.04, "500 K": 1.1, "600 K": 1.13}}, "dielectric_response": {"method": "Perturbation theory in r²SCAN+rVV10 by our DFT code, on a shifted 2×2×2 mesh, with the ions' part from the harmonic modes at Γ. One soft mode can dominate that part in a cell.", "known_error": "These weren't themselves checked against measurements. In 356 oxide cells both constants were a median 2% above those of a method in VASP, whose static constant erred by about 25% against measured oxides. That one was 1.6 to 1.8 times too high for five of nine films with much La or Zr, and only 0.4 to 0.6 of the four highest measured constants, those of Nb₂O₅, SrTa₂O₆, LaLuO₃ and a bismuth borate.", "electronic_dielectric_constant": 4.1, "static_dielectric_constant": 18.3, "mean_born_charges_e": {"Al": 3.01, "Hf": 4.86, "Nb": 5.76, "O": -2.38, "Zr": 5.05}}, "run_times": ["r²SCAN+rVV10 relaxation, perturbation theory with a field and Allen–Feldman sums in our DFT code (101 atoms): 582 s on 16 vCPUs (AMD EPYC)."]}